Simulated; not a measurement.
{"formula": "Sr4InP", "space_group": "P4/mmm", "property": "Bader charges", "method": {"name": "r²SCAN, with Bader's analysis of the density", "program": "our DFT code", "known_error": "In our tests on over 100 crystals, our DFT code's and VASP's mean charges of an element differed by 0.01 e in the median, and by about 0.3 e at most, in perchlorates, where our DFT code's match a calculation with all the electrons."}, "notes": ["A Bader charge is not an oxidation state: in a salt it's usually smaller, and in an alloy it also counts how the atoms share the space.", "Our own script averages the atoms' charges, and gives any maximum of the density on a bond between two like atoms of a non-metal or metalloid to those atoms.", "Electrons between the atoms, as in an electride, count as an atom's unless the density has a maximum there."], "caution": "The crystal's structure or ground state is in some doubt; see the notes after the results.", "structure": {"cell": {"a": 5.483, "c": 7.632}, "sites": [["Sr", "4i", 0, 0.5, 0.2594], ["In", "1a", 0, 0, 0], ["P", "1d", 0.5, 0.5, 0.5]], "relaxed_in": "r²SCAN", "starting_structure": "a calculated one from the Open Quantum Materials Database"}, "values": {"mean_charges_e": {"Sr": 1.27, "In": -2.82, "P": -2.28}, "mean_basin_volumes_Å3": {"Sr": 25.3, "In": 75.5, "P": 52.8}}, "ground_state": {"method": "r²SCAN", "program": "our DFT code", "energy_above_hull_meV_per_atom": 76, "magnetic_order": "ferrimagnetic"}, "notes_on_the_results": {"notes": ["The remaining notes are on the crystal's structure and ground state.", "DFT often gives a metal weak moments that the real one lacks, so this one's may not be real."]}, "run_times": {"this_property": ["Our DFT code, r²SCAN single point with Bader charges, 2 runs (6 atoms, 392 k-points, spin-polarised): 1.7 to 1.9 min each on 4 vCPUs (Intel Xeon)."]}}